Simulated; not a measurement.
{"formula": "MgHfO3", "space_group": "R3c", "property": "barrier to an ion's migration", "of": {"ion": "O", "charge": -2, "mechanism": "vacancy", "path": "the easiest"}, "method": {"name": "HSE06 in a supercell, on paths from nudged elastic bands in the learned potential PET-MAD", "program": "The DFT code, with UPET 0.3.1 and ASE 3.30 for the paths", "known_error": "In our tests on 21 barriers of charged defects in insulators, nearly all of them vacancies, HSE06 missed the measured one by 0.16 eV on average and was too low in 17, where r²SCAN missed by 0.13 eV."}, "notes": ["The barrier is the least energy, above the lowest form of one isolated vacancy, at which the hops that were found join into an endless path. The energy to make the vacancy, its binding to other defects, and zero-point motion are left out.", "The supercell has 80 atoms and repeats every 10.5 Å, with the crystal's lattice held. The vacancy is made by removing O²⁻, against a uniform background charge, so no polaron goes with it. The lattice is r²SCAN's, and HSE06's own could give another barrier. The potential has no notion of charge, so its own energies may be those of another charge.", "The potential's own figures come from structures that the learned potential PET-MAD relaxed and DFT didn't. The potential was trained on r²SCAN, and has no notion of charge.", "HSE06 samples the supercell's whole zone with one special k-point.", "Within one search, any second potential only recalculates the energies, with no atom moved, and its figures aren't given here.", "The search follows a limited number of forms and hops, and can miss a lower path.", "Fixed settings of the search for hops, unless a run says otherwise: BFGS relaxes the defect's forms to 0.015 eV/Å or for 150 steps, whichever comes first. Each hop is first relaxed halfway along, in up to 5 of the roomiest ways past the atoms in between. Only hops that may bear on a barrier, and a few more, get a band, by one of those ways. Another way gets one only if its middle lies below that band's top, so a lower way can be missed. A band starts with 5 to 9 images between its ends, and has springs of 1 eV/Å² and the improved tangent. FIRE moves it to 0.3 eV/Å or for 25 steps, and then, with its top image climbing and looser limits for the others, to 0.04 eV/Å or for 80 steps. A band that passes a resting place is split there. A top image that hasn't settled is then moved on its own, by BFGS. A hop is given up if its ends relax to other places, if over 0.12 eV/Å is left on its top image, or if an atom jumps over 2.2 Å between images. In a larger cell BFGS relaxes each form and saddle to 0.01 eV/Å or for 110 steps, with a saddle kept from moving along its unstable mode, or along its band if none is found. It counts as lost there if its fastest atom's distance to one of its 4 nearest neighbours changes by over 0.3 Å. Any band still running 120 minutes into the search is stopped, and so is any relaxation at 180 minutes.", "Fixed settings of the denser bands in PET-MAD: up to 12 hops that still have no saddle, and may decide the easiest path or the barrier that was asked for, get such bands from two starts, and keep the lower. Those have 7 to 35 images between their ends, whatever number the run has set, and springs of 5 eV/Å². FIRE moves them whole for up to 250 steps, and only then do their top images climb, by BFGS. They are given up 220 minutes into the search, and in this potential the search's other two limits on time are 180 minutes longer than usual.", "Fixed settings of DFT's correction of a hop: it takes up to 10 quasi-Newton steps, which start from the potential's force constants and move no atom over 0.2 Å. They end once the next is predicted to change the energy by under 0.02 eV, or 0.06 after the last that is allowed, and that change is added. A saddle whose first forces reach 0.15 eV/Å (rms) is also tested by a step off it, if any step is left. HSE06 takes its own such steps after the semilocal functional's, from that one's geometry and force constants wherever it has settled the cell.", "The values leave out spin–orbit coupling.", "The remaining notes are on the crystal's structure and ground state.", "The gap in r²SCAN is typically 20 to 30% too narrow, by our tests."], "caution": "Some of these results are doubtful; see the notes after them.", "structure": {"cell": {"a": 5.262, "c": 14.206}, "sites": [["Mg", "6a", 0, 0, 0], ["Hf", "6a", 0, 0, 0.2106], ["O", "18b", 0.0345, 0.3618, 0.2739]], "relaxed_in": "r²SCAN", "starting_structure": "a calculated one, made by putting other elements into a structure from the Materials Project or the Crystallography Open Database and relaxing it with the learned potential PET-OMat"}, "values": {"barrier_eV": 0.9, "hops_calculated_in_DFT": [{"between": "two O sites", "length_Å": 2.98, "direction": "along ⟨201⟩", "saddle_above_the_lowest_form_eV": 0.9}, {"between": "two O sites", "length_Å": 3.02, "saddle_above_the_lowest_form_eV": 1.28}], "neighbours_of_the_moving_ion": {"at_the_limiting_saddle": "2 Hf at 2.03 to 2.36 Å and 2 Mg at 2.19 to 2.35 Å", "nearest_other_atom_there": "O at 2.61 Å", "nearest_Hf_there_had_they_not_moved": "1.90 to 2.45 Å", "nearest_Hf_when_it_is_on_its_lattice_site": "2 at 2.03 to 2.16 Å"}, "by_the_learned_potential_alone": {"barrier_without_size_correction_eV": null, "energies_along_the_limiting_hop_without_size_correction_eV": [0.0, 0.64, 1.45, 2.07, 1.47, 0.51, 0.04], "limiting_hop_bows_by_Å": 0.5}}, "ground_state": {"method": "r²SCAN", "program": "dft", "energy_above_hull_meV_per_atom": 32, "magnetic_order": "none"}, "notes_on_the_results": {"notes": ["The path that was followed crosses the crystal along ⟨−1 1 1⟩. With other hops, which only the potential followed here and puts no higher than the limiting one, a path crosses the crystal in all three directions.", "The barrier isn't corrected for the strain between the defect and its periodic copies, which is often worth 0.1 eV. The potential's correction, from a cell of 320 atoms (15.4 Å), wasn't applied, since the potential misses HSE06's energy for a form or saddle here by over 0.2 eV. With the larger cell's energies, the potential's own barrier would go from 2.07 to 0.86 eV. No elastic band was run there, and its forms and saddles were only relaxed again, so one of them may have turned into another. By a sum over point charges, the charge's interaction with its copies makes the barrier too high by about 0.5 eV divided by the static permittivity, which wasn't calculated.", "For comparison, r²SCAN by the DFT code puts the limiting saddle 0.88 eV above the same form of the vacancy, in the same supercell, where HSE06 has 0.90.", "On the vacancy and the saddle as r²SCAN had relaxed them, HSE06 found forces of 0.08 and 0.06 eV/Å (rms), for which the change from relaxing, under 0.02 eV, was only estimated.", "Of 7 candidate hops, the potential has a finished band for 6. With no correction for the cell's size, it has the limiting hop's top at 2.07 eV. The lowest hops that this calculation left to the potential are one of 2.75 Å along ⟨1 −1 0⟩, with its top at 1.91 eV; one of 3.15 Å in the ab plane, at 2.92 eV; one of 2.87 Å, at 3.05 eV. Those with no finished band include one of 4.15 Å, whose roughly relaxed middle lies at 5.58 eV.", "HSE06's barrier was sought only for the easiest path. In the semilocal functional, the easiest path takes 0.88 eV, and joining hops into one network in all three directions takes 0.88 eV, by a calculation that rests partly on structures which only the potential relaxed.", "The potential's own barrier has no value, since the top of a hop that may decide the barrier changes from 2.07 to 0.86 eV between supercells of 80 and 320 atoms. Taken as they stand, its energies give 2.07 eV in this supercell."]}, "run_times": {"this_property": ["HSE06 single point, 4 runs: from 8 s (10 atoms, 3×3×3 k-mesh) to 51 s (79 atoms, 1 k-point, charged cell) on 16 vCPUs, summing to 2.5 min.", "r²SCAN single point, 23 runs: from 5 s (10 atoms, 3×3×3 k-mesh) to 78 s (79 atoms, 1 k-point, charged cell) on 4 vCPUs, summing to 10 min.", "The learned potential PET-MAD, relaxations and nudged elastic bands for a vacancy's hops, then single points of the smaller cell in PET-OMat (79 atoms, at least 6 paths, minima and saddles relaxed again with 319 atoms): 16 min on 16 vCPUs (AMD EPYC).", "The learned potential PET-MAD, finite-difference Hessian to precondition DFT's steps, 3 runs (79 atoms): 76 s to 1.7 min each on 4 vCPUs (AMD EPYC), summing to 4.3 min.", "Together these used 6.0 vCPU-hours."]}}